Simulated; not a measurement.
{"title": "On CoCl₂(10-14) with one added CoCl₂ unit, one Co atom takes 2 N₂H₄", "sort": "ligand addition", "process": "A model of a step in thermal atomic layer etching. Materials and reagents are varied systematically, so this pair needn't be a known or workable etch.", "surface": "CoCl₂(10-14) with one added CoCl₂ unit. The reacting atom is the added Co. As prepared it has 4 Cl as neighbours, of which 1 Cl is terminal. But the starting surface here is a rebuilt form that a search found, 0.15 eV below the prepared one in r²SCAN+rVV10, in which the Co atom has moved 2.9 Å and has 4 Cl as neighbours.", "notation": "Each energy is that of its equation's right side less the left, so it's negative where energy is released. What isn't in square brackets is a gas.", "series": [{"series": "On chlorides, heavier halides and chlorinated surfaces, a metal atom takes 2 N₂H₄", "what_changes": "the surface", "here": "CoCl₂(10-14) with one added CoCl₂ unit"}, {"series": "On CoCl₂(10-14) with one added CoCl₂ unit, one Co atom takes 2 of a neutral base", "what_changes": "the ligand", "here": "N₂H₄"}, {"series": "On CoCl₂(10-14) with one added CoCl₂ unit, one Co atom takes one N₂H₄ after another", "what_changes": "their number", "here": 2}], "method": {"slab": "The slab was cut from the crystal, at r²SCAN+rVV10's lattice, as a stoichiometric and nonpolar one whose ending the learned potential PET-MAD chose. Both its sides were relaxed in r²SCAN+rVV10 before its lowest atoms were held. One formula unit was then put on top, in the lowest place that the potential found, as a model of a rough surface. Its ions start in high spin, all parallel. The searches for lower electronic states keep that order, and no Hubbard U is used. For this record DFT relaxed all but the 18 held atoms of the slab's 75 (Co₂₅Cl₅₀), in a periodic cell of 12.70 by 12.70 Å at 67° (1.49 nm²) that is 30 Å high.", "dft": "Plane-wave PAW DFT in our DFT code, with a cutoff of 570 eV (around which the plane waves fade out), the Γ point alone, Gaussian smearing of 0.02 eV and a dipole correction. Each gas is one molecule in a box, at the same cutoff. Structures were converged on r²SCAN+rVV10's own forces, to 0.03 eV/Å unless a doubt says otherwise, by our optimiser, in which a learned potential only chooses the next point. Each energy is then a single point with a search for lower electronic states, magnetic ones included. The values in HSE06-D3(BJ), rev-vdW-DF2, RPBE and ωB97M-V are such single points on r²SCAN+rVV10's structures, and not those methods' own minima or saddles. RPBE has no dispersion term, so can put a state that dispersion binds, as it does a large adsorbed molecule, far too high.", "search": "Each changed surface was searched with the potential PET-MAD-S 1.6, learned from r²SCAN without spin, with D3(BJ) added, in 192 to 480 relaxations from random starts, short hot dynamics, ligands placed anew and hops of anions. That potential was shown Mg in place of Co, and Zn for the reacting atom. The lowest forms were then annealed and ranked again by a second learned potential, for further starts. Only forms in which every ligand is whole and bonded to the reacting atom, and no other metal atom has moved by over 1.6 Å, were counted. Those counts include a deeper search, from new starts and with more moves of anions, for the surface with 2 N₂H₄ on its Co atom and the surface without its Co atom and 2 Cl. The vacancy was also searched without the limit on moves, which gained 0.1 eV at most. More starts were then made from these states' forms and their relatives' (with other ligands, or more or fewer, on this slab or a like one), and most were first relaxed and ranked with a second learned potential. Such a start led DFT to the given form of [the starting surface]. This record's counts and times leave out that ranking, and the starts that weren't kept. Molecules' shapes and spins were searched with the learned potential OrbMol-v2. DFT relaxed the lowest one or few of each, and its own lowest is given. A lower form may exist.", "crystal": "The bulk crystal is CoCl₂ in the space group R-3m, relaxed in r²SCAN+rVV10, with a 7×7×7 mesh of k-points. It starts as a ferromagnet, and its largest moment in μB ends at 2.7 in HSE06-D3(BJ), 2.5 in RPBE, 2.5 in rev-vdW-DF2, 2.6 in r²SCAN+rVV10 and 2.7 in ωB97M-V."}, "known_errors": ["This sort of step hasn't been checked against measurements on surfaces.", "A search with twice the effort and another seed led DFT to a form of one of the changed surfaces over 0.1 eV lower in 11 of 46 repeated cases (by up to 1.33 eV). Those repeats were made without any deeper search. On halides, slabs with 1.5 to 2.1 times the atoms changed 12 cases' energies by 0.076 eV on average (2.1% of their mean size), and by at most 0.22. VASP, on the same structures and where it found the same total moments, changed 26 cases' energies by 0.035 eV on average (1.3% of their mean size), and by at most 0.18. A finer k-mesh changed 24 cases' energies by 0.007 eV on average (0.2% of their mean size), and by at most 0.08.", "With two or more ligands on the atom, one search alone can miss a far lower form. ", "Molecules and crystals passed our check of the changes between like cases, against measured or tabulated enthalpies, which include the vibrations that these energies lack. r²SCAN+rVV10's mean errors, with their shares of the enthalpies' mean size, were 0.17 eV (5%) for 19 sublimations of halides, 0.10 eV (9%) for 13 gaseous dimers and adducts, 0.31 eV (33%) for 9 gas reactions that each exchange two to four F for Cl (half of it from InF₃ alone) and 0.33 eV (35%) for 4 reactions that form gaseous acetylacetonates. In the first two groups its values mostly lie above the enthalpies. On r²SCAN+rVV10's structures the four shares were 4, 8, 50 and 52% in HSE06-D3(BJ); 11, 10, 39 and 46% in rev-vdW-DF2; 43, 42, 41 and 53% in RPBE; 4, 5, 35 and 24% in ωB97M-V.", "Energies are electronic ones, extrapolated to no smearing, with no zero-point, thermal or entropy terms and no spin–orbit coupling. They hold for this slab and coverage, and the slab's size wasn't varied for this case.", "These are differences between minima. No barrier was calculated, nor any decomposition of the ligands, and each gas is the one written molecule, though some would condense or form larger ones."], "values": [{"quantity": "energy to take up the last ligand", "definition": "[the surface with 1 N₂H₄ on its Co atom] + N₂H₄ → [the surface with 2 N₂H₄ on its Co atom]", "eV": {"r²SCAN+rVV10": -1.6, "HSE06-D3(BJ)": -1.48, "rev-vdW-DF2": -1.32, "RPBE": -0.49}, "agreement": "The 3 methods with dispersion agree on the sign, and span 0.28 eV, or 18% of r²SCAN+rVV10's value. RPBE, without dispersion, has the same sign as r²SCAN+rVV10."}, {"quantity": "energy for the atom to leave with its ligands", "definition": "[the surface with 2 N₂H₄ on its Co atom] → [the surface without its Co atom and 2 Cl] + CoCl₂(N₂H₄)₂", "eV": {"r²SCAN+rVV10": 2.47, "HSE06-D3(BJ)": 2.44, "rev-vdW-DF2": 2.1, "RPBE": 0.35, "ωB97M-V": 2.65}, "agreement": "The 4 methods with dispersion agree on the sign, and span 0.55 eV, or 22% of r²SCAN+rVV10's value. RPBE, without dispersion, has the same sign as r²SCAN+rVV10."}, {"quantity": "energy for the atom to leave as its plain halide", "definition": "[the starting surface] → [the surface without its Co atom and 2 Cl] + CoCl₂", "eV": {"r²SCAN+rVV10": 1.56, "HSE06-D3(BJ)": 1.38, "rev-vdW-DF2": 1.44, "RPBE": 0.37, "ωB97M-V": 1.33}, "agreement": "The 4 methods with dispersion agree on the sign, and span 0.23 eV, or 15% of r²SCAN+rVV10's value. RPBE, without dispersion, has the same sign as r²SCAN+rVV10."}, {"quantity": "energy of the whole removal from this site", "definition": "[the starting surface] + 2 N₂H₄ → [the surface without its Co atom and 2 Cl] + CoCl₂(N₂H₄)₂", "eV": {"r²SCAN+rVV10": -1.12, "HSE06-D3(BJ)": -1.12, "rev-vdW-DF2": -0.9, "RPBE": -1.36, "ωB97M-V": -1.16}, "agreement": "The 4 methods with dispersion agree on the sign, and span 0.26 eV, or 23% of r²SCAN+rVV10's value. RPBE, without dispersion, has the same sign as r²SCAN+rVV10."}, {"quantity": "energy of the whole removal from the bulk crystal", "definition": "[one Co atom's share of the bulk crystal] + 2 N₂H₄ → CoCl₂(N₂H₄)₂", "eV": {"r²SCAN+rVV10": -0.37, "HSE06-D3(BJ)": -0.15, "rev-vdW-DF2": -0.46, "RPBE": -0.96, "ωB97M-V": -0.12}, "agreement": "The 4 methods with dispersion agree on the sign, and span 0.34 eV, or 92% of r²SCAN+rVV10's value. RPBE, without dispersion, has the same sign as r²SCAN+rVV10."}], "notes": ["With 1 N₂H₄, the Co atom has moved 3.9 Å from its place in the rebuilt surface.", "With 2 N₂H₄, the Co atom has moved 4.3 Å from its place in the rebuilt surface.", "For CoCl₂(N₂H₄)₂, a form whose total moment is 2 μB smaller lies only 0.09 eV higher in r²SCAN+rVV10. The other methods didn't calculate it.", "In rev-vdW-DF2 a slab has next to no gap where r²SCAN+rVV10 gives it one, so those values are less sure.", "HSE06-D3(BJ)'s values are less sure, since the program warned of the starting surface, the surface with 1 N₂H₄ on its Co atom, the surface with 2 N₂H₄ on its Co atom and the surface without its Co atom and 2 Cl (dispersion reference change).", "D3's coefficients for Co switch near these structures, by a step of about 0.05 eV for each such atom, so HSE06-D3(BJ)'s values, and any that build on them, are less sure."], "states": {"about": "All of these are r²SCAN+rVV10's, unless a key names another method. An atom's number is its place in the cell, and a bonded neighbour is any atom within about 1.3 times the sum of the covalent radii. Atoms' moments are Hirshfeld's. A slab's gap and edges are those of the whole thin slab at its k-points, surface states and underside included, so they aren't the material's own. Where a molecule has no bound empty level, its LUMO is a state of its box. The dipole is the whole cell's, and is positive where its positive end is on top. Numbers differ from state to state. Positions are those of the reacting atom, its ligands and their bonded neighbours, or of the atoms around a vacancy, with the vacuum along +z.", "each": [{"state": "the starting surface", "formula": "Co₂₅Cl₅₀", "other_starts_relaxed_by_dft_lie_higher_by_eV": [0.15], "bonded_neighbours_Å": {"Co73": "Cl74 2.19, Cl75 2.19, Cl63 2.30, Cl45 2.39"}, "bonds_that_tie_it_to_the_surface_Å": {"Co73": [2.19, 2.19, 2.3, 2.39]}, "bader_charges_e": {"Co73": 1.1}, "moments_muB": {"cell": 75.0, "Co73": 2.51, "sizes on the other Co": "2.62 to 2.64"}, "gap_eV": {"r²SCAN+rVV10": 1.24, "HSE06-D3(BJ)": 3.71}, "band_edges_from_the_vacuum_eV": {"r²SCAN+rVV10": {"highest_filled": -6.59, "lowest_empty": -5.35}, "HSE06-D3(BJ)": {"highest_filled": -7.79, "lowest_empty": -4.08}}, "dipole_e_Å": -0.15, "positions_Å": "Cl45 9.24 -4.32 13.93; Cl63 7.39 -1.58 14.16; Co73 8.33 -3.00 15.70; Cl74 10.11 -1.91 16.36; Cl75 6.64 -4.23 16.36"}, {"state": "the surface with 1 N₂H₄ on its Co atom", "formula": "Co₂₅N₂H₄Cl₅₀", "other_starts_relaxed_by_dft_lie_higher_by_eV": [0.54], "bonded_neighbours_Å": {"Co73": "N76 2.08, Cl75 2.14, Cl74 2.27, Cl62 2.31"}, "bonds_that_tie_it_to_the_surface_Å": {"Co73": [2.27, 2.31]}, "ligands'_bonds_to_metal_atoms_Å": ["N₂H₄: N76–Co73 2.08, N77–Co10 2.16"], "rise_from_its_starting_place_Å": 0.38, "bader_charges_e": {"Co73": 1.17, "N76": -0.74, "sum over the ligands": 0.18}, "moments_muB": {"cell": 75.0, "Co73": 2.58, "sizes on the other Co": "2.62 to 2.64"}, "gap_eV": {"r²SCAN+rVV10": 1.06, "HSE06-D3(BJ)": 3.71}, "dipole_e_Å": 0.37}, {"state": "the surface with 2 N₂H₄ on its Co atom", "formula": "Co₂₅N₄H₈Cl₅₀", "other_starts_relaxed_by_dft_lie_higher_by_eV": [0.0, 0.06, 0.28, 0.29, 0.35, 0.36], "bonded_neighbours_Å": {"Co73": "N82 2.13, N76 2.16, Cl75 2.28, Cl62 2.40, Cl74 2.42"}, "bonds_that_tie_it_to_the_surface_Å": {"Co73": [2.4, 2.42]}, "ligands'_bonds_to_metal_atoms_Å": ["N₂H₄: N76–Co73 2.16, N77–Co10 2.12", "N₂H₄: N82–Co73 2.13"], "rise_from_its_starting_place_Å": 0.23, "bader_charges_e": {"Co73": 1.22, "N76": -0.73, "N82": -0.76, "sum over the ligands": 0.32}, "moments_muB": {"cell": 75.0, "Co73": 2.62, "sizes on the other Co": "2.61 to 2.64"}, "gap_eV": {"r²SCAN+rVV10": 1.32, "HSE06-D3(BJ)": 3.8}, "band_edges_from_the_vacuum_eV": {"r²SCAN+rVV10": {"highest_filled": -5.74, "lowest_empty": -4.43}, "HSE06-D3(BJ)": {"highest_filled": -6.9, "lowest_empty": -3.11}}, "dipole_e_Å": 0.59, "positions_Å": "Co10 12.61 0.17 13.78; Co21 6.11 3.58 14.16; Cl62 10.23 0.60 13.70; Co73 9.54 1.16 15.93; Cl74 9.58 -1.22 16.34; Cl75 9.53 2.96 17.32; N76 11.65 1.19 16.40; N77 12.45 0.11 15.89; H78 11.71 1.25 17.41; H79 12.03 2.05 16.01; H80 13.37 0.09 16.33; H81 11.95 -0.75 16.13; N82 7.42 1.25 15.81; N83 6.76 2.54 15.95; H84 7.12 0.63 16.56; H85 7.06 0.82 14.95; H86 5.92 2.42 16.53; H87 7.42 3.11 16.48"}, {"state": "N₂H₄", "formula": "N₂H₄", "other_starts_relaxed_by_dft_lie_higher_by_eV": [0.12], "bader_charges_e": {"N1": -0.69}}, {"state": "the surface without its Co atom and 2 Cl", "formula": "Co₂₄Cl₄₈", "other_starts_relaxed_by_dft_lie_higher_by_eV": [1.27], "bonded_neighbours_Å": {"Cl62": "Co15 2.32, Co17 2.32", "Cl45": "Co7 2.42, Co17 2.49, Co15 2.49", "Co17": "Cl62 2.32, Cl63 2.32, Cl47 2.35, Cl49 2.49, Cl45 2.49", "Co15": "Cl62 2.32, Cl72 2.32, Cl44 2.35, Cl60 2.49, Cl45 2.49", "Cl72": "Co10 2.32, Co15 2.32", "Co10": "Cl61 2.32, Cl72 2.32, Cl58 2.35, Cl60 2.49, Cl59 2.49"}, "moments_muB": {"cell": 72.0, "sizes on the other Co": "2.62 to 2.64"}, "gap_eV": {"r²SCAN+rVV10": 1.56, "HSE06-D3(BJ)": 3.9}, "dipole_e_Å": 0.01, "positions_Å": "Co10 17.50 11.90 13.64; Co15 14.56 9.95 13.64; Co17 11.62 8.00 13.64; Cl45 14.06 7.51 13.74; Cl62 12.31 10.15 14.15; Cl72 15.25 12.10 14.15"}, {"state": "CoCl₂(N₂H₄)₂", "formula": "CoN₄H₈Cl₂", "other_starts_relaxed_by_dft_lie_higher_by_eV": [0.09, 0.09], "bonded_neighbours_Å": {"Co1": "N10 2.02, N4 2.05, Cl2 2.20, Cl3 2.21"}, "bader_charges_e": {"Co1": 1.16, "Cl2": -0.7, "Cl3": -0.7, "N4": -0.74, "N10": -0.75}, "moments_muB": {"molecule": 3.0, "Co1": 2.56, "Cl2": 0.13, "Cl3": 0.12}, "homo_lumo_gap_eV": {"r²SCAN+rVV10": 2.08, "HSE06-D3(BJ)": 4.59}, "positions_Å": "Co1 8.42 9.76 8.52; Cl2 6.52 9.90 7.43; Cl3 9.05 10.36 10.55; N4 8.76 7.75 8.62; N5 10.02 7.43 9.24; H6 7.96 7.37 9.13; H7 8.75 7.32 7.69; H8 10.12 8.10 10.00; H9 9.97 6.50 9.65; N10 9.56 11.03 7.43; N11 9.01 12.38 7.67; H12 9.53 10.91 6.42; H13 10.54 11.08 7.68; H14 8.02 12.28 7.44; H15 9.03 12.47 8.68"}, {"state": "CoCl₂", "formula": "CoCl₂", "bonded_neighbours_Å": {"Co1": "Cl2 2.06, Cl3 2.06"}, "bader_charges_e": {"Co1": 1.06, "Cl3": -0.53}, "moments_muB": {"molecule": 3.0, "Co1": 2.58, "Cl2": 0.21, "Cl3": 0.21}}]}, "run_times": ["r²SCAN+rVV10 relaxation in our DFT code, with the learned potential PET-MAD choosing the steps, 16 runs (72 to 87 atoms): 349 to 1,885 s each on 16 vCPUs (AMD EPYC, AMD EPYC 9755, Intel Xeon).", "r²SCAN+rVV10 single point in our DFT code, with a search for lower electronic states, 16 runs (72 to 87 atoms): 265 to 1,421 s each on 16 vCPUs (AMD EPYC, AMD EPYC 9755, Intel Xeon, Intel Xeon 6975P-C).", "search for low forms with the learned potential PET-MAD and D3(BJ), 7 runs (72 to 87 atoms): 703 to 1,869 s each on 16 vCPUs (AMD EPYC, Intel Xeon).", "search for low forms with the learned potential PET-MAD and D3(BJ) (75 atoms): 936 s on 32 vCPUs (AMD EPYC).", "rev-vdW-DF2 single point in our DFT code, with a search for lower electronic states, 5 runs (72 to 87 atoms): 110 to 640 s each on 16 vCPUs (AMD EPYC, AMD EPYC 9755).", "RPBE single point in our DFT code, with a search for lower electronic states, 5 runs (72 to 87 atoms): 76 to 450 s each on 16 vCPUs (AMD EPYC, AMD EPYC 9755).", "HSE06-D3(BJ) single point in our DFT code, with a search for lower electronic states, 5 runs (72 to 87 atoms): 45 to 49 s each on one H100.", "ωB97M-V single point in our DFT code, with a search for lower electronic states, 3 runs (72 to 87 atoms): 138 to 173 s each on one H100.", "anneals by molecular dynamics, and relaxations with a learned potential, and not DFT, 4 runs (72 to 87 atoms): 70 to 110 s each on one shared H100.", "search for a molecule's low forms with the learned potential OrbMol-v2, 3 runs (3 to 15 atoms): 11 to 73 s each on 8 vCPUs (AMD EPYC, Intel Xeon).", "r²SCAN+rVV10 relaxation of a molecule in our DFT code, with the learned potential OrbMol-v2 choosing the steps, 6 runs (3 to 15 atoms): 25 to 206 s each on 16 vCPUs (AMD EPYC, Intel Xeon).", "r²SCAN+rVV10 single point of a molecule in our DFT code, with a search for lower electronic states, 3 runs (3 to 6 atoms): 27 to 79 s each on 8 vCPUs (AMD EPYC).", "rev-vdW-DF2 single point of a molecule in our DFT code, with a search for lower electronic states, 2 runs (3 to 6 atoms): 40 to 45 s each on 8 vCPUs (AMD EPYC).", "RPBE single point of a molecule in our DFT code, with a search for lower electronic states, 2 runs (3 to 6 atoms): 24 to 25 s each on 8 vCPUs (AMD EPYC).", "HSE06-D3(BJ) single point of a molecule in our DFT code, with a search for lower electronic states (6 atoms): 21 s on 8 vCPUs (AMD EPYC).", "ωB97M-V single point of a molecule in our DFT code, with a search for lower electronic states (6 atoms): 74 s on 8 vCPUs (AMD EPYC).", "ωB97M-V single point in our DFT code, with a search for lower electronic states (72 atoms): 126 s on one H200.", "r²SCAN+rVV10 single point of a molecule in our DFT code, with a search for lower electronic states, 3 runs (15 atoms): 66 to 260 s each on 16 vCPUs (AMD EPYC, Intel Xeon).", "rev-vdW-DF2 single point of a molecule in our DFT code, with a search for lower electronic states (15 atoms): 43 s on 16 vCPUs (AMD EPYC).", "RPBE single point of a molecule in our DFT code, with a search for lower electronic states (15 atoms): 27 s on 16 vCPUs (Intel Xeon).", "HSE06-D3(BJ) single point of a molecule in our DFT code, with a search for lower electronic states (15 atoms): 13 s on one H100.", "ωB97M-V single point of a molecule in our DFT code, with a search for lower electronic states (15 atoms): 46 s on one H100.", "HSE06-D3(BJ) single point of a molecule in our DFT code, with a search for lower electronic states (3 atoms): 17 s on one H200.", "ωB97M-V single point of a molecule in our DFT code, with a search for lower electronic states (3 atoms): 27 s on one H200.", "r²SCAN+rVV10 single point of the bulk crystal in our DFT code, with a search for lower electronic states (3 atoms): 8 s on 16 vCPUs (AMD EPYC).", "rev-vdW-DF2 single point of the bulk crystal in our DFT code, with a search for lower electronic states (3 atoms): 6 s on 16 vCPUs (AMD EPYC).", "RPBE single point of the bulk crystal in our DFT code, with a search for lower electronic states (3 atoms): 6 s on 16 vCPUs (AMD EPYC).", "HSE06-D3(BJ) single point of the bulk crystal in our DFT code, with a search for lower electronic states (3 atoms): 100 s on 16 vCPUs (AMD EPYC).", "ωB97M-V single point of the bulk crystal in our DFT code, with a search for lower electronic states (3 atoms): 30 s on one H200."]}